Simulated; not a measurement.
{"formula": "Ag6ZrF12", "space_group": "R-3", "property": "surface energy and work function", "of": {"face": "(0 0 0 1)", "termination": "3 F, with 3 F at 0.52 Å and 3 Ag at 0.91 Å beneath it as cut"}, "method": {"name": "r²SCAN on a slab", "program": "dft", "known_error": "In our r²SCAN tests on four faces of Fe and Ni, work functions were 0.25 to 1.0 eV too low, and Fe's mean surface energy matched measurement; other magnets' are untested."}, "notes": ["The slab was started in the crystal's magnetic order, and no other was tried at the face.", "The surface stress is rough: in our test on one face of a metal, it went from 0.8 to 1.9 N/m with the mesh and the thickness.", "The cut breaks 13.3 Ag–F (2.40 to 2.42 Å) bonds per nm², for the two new faces together.", "The slab is bare and stoichiometric. A learned potential (PET-OMat) chose its cut and starting positions, from which r²SCAN relaxed it. A reconstruction may have been missed, and no other thickness was tried.", "The remaining notes are on the crystal's structure and ground state.", "Without a U, r²SCAN can turn an insulating oxide or halide with moments into a metal.", "r²SCAN can give a metal moments that are too large, or that the real one lacks, and can choose the wrong order."], "caution": "Some of these results are doubtful; see the notes after them.", "structure": {"cell": {"a": 10.207, "c": 9.678}, "sites": [["Ag", "18f", 0.037, 0.246, 0.6445], ["Zr", "3a", 0, 0, 0], ["F", "18f", 0.0168, 0.2308, 0.3969], ["F", "18f", 0.0473, 0.182, 0.8832]], "relaxed_in": "r²SCAN", "starting_structure": "a calculated one from the Alexandria database", "slab": {"atoms": 76, "thickness_A": 12.9, "surface_cell": {"a": 10.21, "b": 10.21, "gamma": 60.0}}}, "values": {"surface_energy_J_per_m2": 0.23, "work_function_eV": 6.4, "tensile_surface_stress_averaged_over_directions_N_per_m": 0.7, "outer_atoms_move_out_from_slab_middle_A": {"F": -0.03}}, "ground_state": {"method": "r²SCAN", "program": "dft", "energy_above_hull_meV_per_atom": 31, "magnetic_order": "ferromagnetic"}, "notes_on_the_results": {"notes": ["The atoms of so soft a crystal can stay where the learned potential left them, with forces under the limit, so the outer atoms' moves are unsure.", "The remaining notes are on the crystal's structure and ground state.", "The ground state's Fermi level lies about 0.3 eV below a gap of about 1.7 eV, with 2 holes between them for every 19 atoms."]}, "run_times": {"this_property": ["The learned potential PET-OMat, first guess at the structure, which DFT may not use (19 atoms): 12 s on 4 vCPUs (Intel Xeon).", "The learned potential PET-OMat, screening and relaxations of candidate slabs, 4 runs: from 77 s (at most 96 atoms, 1 face) to 4.8 min (at most 96 atoms, 12 faces) on 16 vCPUs (Intel Xeon), summing to 11 min.", "r²SCAN relaxation in a fixed cell, 3 runs (spin-polarised, cell with vacuum): from 82 s (76 atoms, 16 k-points, 7 steps) to 5.6 min (57 atoms, 30 k-points, 10 steps) on 16 vCPUs (AMD EPYC), summing to 10 min.", "r²SCAN single point, 6 runs (spin-polarised): from 80 s (19 atoms, 810 k-points) to 3.3 min (57 atoms, 63 k-points, cell with vacuum) on 16 vCPUs, summing to 13 min.", "Together these used 9.2 vCPU-hours.", "These runs were for 3 cuts of its faces together."]}}